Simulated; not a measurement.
{"formula": "Y3Zn8", "space_group": "Immm", "property": "phonon-limited electrical resistivity", "method": {"name": "An attempt at harmonic phonons and their coupling to the electrons by linear response in r²SCAN, without spin–orbit coupling", "program": "dft", "known_error": "In our tests, several metals that have been made had an imaginary phonon in PBEsol, and of the 48 that didn't, three had one in r²SCAN."}, "structure": {"cell": {"a": 3.658, "b": 4.312, "c": 26.441}, "sites": [["Y", "2a", 0, 0, 0], ["Y", "4j", 0.5, 0, 0.3543], ["Zn", "4i", 0, 0, 0.256], ["Zn", "4i", 0, 0, 0.4518], ["Zn", "4j", 0.5, 0, 0.0951], ["Zn", "4j", 0.5, 0, 0.1892]], "relaxed_in": "r²SCAN", "starting_structure": "a calculated one from the Alexandria database"}, "values": {"resistivity_300K_microohm_cm": null}, "ground_state": {"method": "r²SCAN", "program": "dft", "energy_above_hull_meV_per_atom": 23, "magnetic_order": "none"}, "notes_on_the_results": {"notes": ["No value is given. In r²SCAN it has an imaginary harmonic phonon, of 0.8i meV at q = (0.4, 0.4, 0) in the reciprocal axes of the cell that is given, which is small enough to be an error of the meshes or the functional. In that phonon, Zn has 83% of the atoms' mean square displacement and Y 17%. That displacement is 83% along a and 15% along b. Of the mean square motion between Zn and its nearest neighbours (Zn), nearly all is across the bonds. The interpolated phonons have a larger imaginary one, of 5.2i meV, which may be a real instability or the interpolation's fault. There were 2 runs, in which the phonons' mesh, the k-points and the Fermi surface's mesh stood for supercells of the following widths. At 13, 39 and 104 Å, some phonons came out imaginary between the calculated wavevectors. At 18, 37 and 110 Å, a calculated phonon was imaginary, at 0.8i meV. No larger mesh was tried, by our limits on a calculation's memory and time."]}, "run_times": {"this_property": ["r²SCAN single point (11 atoms, 49 k-points): 10 s on 4 vCPUs (Intel Xeon).", "r²SCAN single point (11 atoms, 480 k-points): 11 s on 16 vCPUs (Intel Xeon).", "r²SCAN relaxation (11 atoms, 200 k-points, 3 steps): 8 s on 16 vCPUs (Intel Xeon).", "r²SCAN DFPT electron–phonon coupling with its ground state, Boltzmann resistivity and Eliashberg equations, completed despite an imaginary phonon, 2 runs (11 atoms): 76 min (200 k-points, 25-point q-mesh, 5,400-point fine k- and q-mesh) and 2.0 h (405 k-points, 15-point q-mesh, 7,680-point fine k- and q-mesh) on 60 vCPUs (Intel Xeon).", "Together these used 199 vCPU-hours."]}}